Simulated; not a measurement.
{"formula": "RbKV2Br8", "space_group": "R-3", "property": "relaxed structure and formation energy", "method": {"name": "r²SCAN+U+rVV10 (U = 1 eV on V)", "program": "dft", "known_error": "On oxides and halides with a U in our tests, it missed measured formation enthalpies by 0.03 eV per atom and volumes by 2% on average. Its competing phases and elements may have used any of our builds. Put on one zero, their energies agreed within 0.13 meV per atom in nine of ten, but about one magnetic run in fifty ended in another state."}, "notes": ["A learned potential took the relaxation's first steps, and DFT finished it. No distortion of lower symmetry was looked for, except any that an order of spins or orbitals brings, so the crystal may be unstable against one.", "The hull is built from a list of measured and predicted phases of these elements, in the same method. Most of those were relaxed by a learned potential and then loosely by DFT, which in a few left the potential's cell as it was.", "The energies of the metals with a U, and of O₂, F₂ and Cl₂, each have a shift that is fitted to measured formation enthalpies.", "A label such as Br1 counts that element's sites, in the structure's order.", "The formation energy is relative to bcc Rb, bcc K, V's fitted energy and solid Br₂.", "Our list of phases has no other structure of this formula, so none was compared.", "In our tests on five chlorides and bromides, the gap in r²SCAN with a U was up to 1.5 eV too narrow.", "r²SCAN+U+rVV10 can choose the wrong magnetic order, or give one to a crystal that really has none."], "caution": "Some of these results are doubtful; see the notes after them.", "values": {"formation_energy_eV_per_atom": -1.301, "energy_above_hull_meV_per_atom": 81, "band_gap_eV": 2.06, "gap_is_direct": false, "least_direct_gap_eV": 2.07, "density_g_per_cm3": 3.45, "volume_Å3_per_atom": 34.73, "magnetic_order": "ferromagnetic", "kind_of_order_is_decided_in_this_method": false, "net_moment_μB_per_formula_unit": 4.0, "dimensions_of_bonding": 3, "is_polar": false, "nearest_neighbours_Å": {"V–Br": 2.37, "K–Br": 3.28, "Rb–Br": 3.67}, "neighbours": {"Rb": "12 Br (6 at 3.67 and 6 at 4.09 Å) [RbBr₁₂ cuboctahedron]", "K": "6 Br at 3.28 Å [KBr₆ octahedron]", "V": "4 Br (1 at 2.37 and 3 at 2.38 Å) [VBr₄ tetrahedron]", "Br1": "1 V at 2.37 Å and 3 Rb at 4.09 Å", "Br2": "1 V at 2.38 Å, 1 K at 3.28 Å and 1 Rb at 3.67 Å"}, "lowest_mixture_of_other_formulas": [{"formula": "K3V2Br9", "space_group": "P6_3/m", "share_of_atoms": 0.389, "formation_energy_eV_per_atom": -1.456, "structure_is_by_analogy": true}, {"formula": "Rb3V2Br9", "space_group": "P6_3/mmc", "share_of_atoms": 0.389, "formation_energy_eV_per_atom": -1.499, "structure_is_from": "the Materials Project"}, {"formula": "VBr3", "space_group": "P-1", "share_of_atoms": 0.222, "formation_energy_eV_per_atom": -1.048, "structure_is_by_analogy": true}], "energy_above_that_mixture_meV_per_atom": 81}, "structure": {"cell": {"a": 7.073, "c": 28.857}, "sites": [["Rb", "3a", 0, 0, 0], ["K", "3b", 0, 0, 0.5], ["V", "6c", 0, 0, 0.2567], ["Br", "6c", 0, 0, 0.3388], ["Br", "18f", 0.0104, 0.3897, 0.5635]], "relaxed_in": "r²SCAN+U+rVV10 (U = 1 eV on V)", "before_relaxation": {"source": "a calculated one from the Alexandria database", "space_group": "R-3", "cell": {"a": 7.283, "c": 30.638}, "sites": [["Rb", "3a", 0, 0, 0], ["K", "3b", 0, 0, 0.5], ["V", "6c", 0, 0, 0.2564], ["Br", "6c", 0, 0, 0.3339], ["Br", "18f", 0.0001, 0.3834, 0.5651]]}}, "notes_on_the_results": {"notes": ["The lowest orders that were compared lie within 1 meV per magnetic atom of each other, so in this method the crystal would order only below about 10 K, if at all, unless other pairs of spins couple more strongly.", "The magnetic order is undecided, since the lowest states are too close to rank with confidence.", "The gap depends on the order: in r²SCAN+U+rVV10 and on the same k-points, another state, with opposed spins and no net moment, has a gap that is 0.13 eV wider.", "Occupations of the d shells' natural orbitals, out of 1 for each spin, with U = 1 eV on V: V, majority 0.99 × 2, 0.26, 0.25 × 2 and minority 0.19, 0.18 × 2, 0.08 × 2.", "The electrons with a U may settle in several states, and this is the lowest that a search found in this cell.", "The band gap is indirect, from the zone-boundary point k = (0, 0.5, 1) to the zone-boundary point k = (0, 0, 1.5). Both edges of the gap belong to the majority spin. The least direct gap within one spin lies at the zone-boundary point k = (0, 0.5, 1). Here k is in the reciprocal axes of the conventional cell."]}, "run_times": {"relaxation_and_ground_state": ["The learned potential PET-OMat, first guess at the structure, which DFT may not use (12 atoms): 14 s on 4 vCPUs (Intel Xeon).", "r²SCAN+U+rVV10 single point, 8 runs (12 atoms): from 11 s (25 k-points, light settings) to 25 s (25 k-points, spin-polarised, light settings) on 4 vCPUs (Intel Xeon), summing to 2.5 min.", "r²SCAN+U+rVV10 single point, 8 runs (spin-polarised): from 7 s (24 atoms, 16 k-points, light settings) to 18 s (12 atoms, 108 k-points) on 16 vCPUs (Intel Xeon), summing to 1.7 min.", "r²SCAN+U+rVV10 search for the lowest filling of the orbitals, 2 runs (12 atoms, 2×2×2 k-mesh, spin-polarised, light settings): 55 s to 2.4 min each on 4 vCPUs (Intel Xeon).", "r²SCAN+U+rVV10 relaxation (12 atoms, 25 k-points, spin-polarised, 7 steps): 12 s on 16 vCPUs (Intel Xeon).", "r²SCAN+U+rVV10 single point with band energies, 3 runs (12 atoms, 108 k-points, spin-polarised): from 10 s (bands at 15 k-points) to 37 s (bands at 50 k-points) on 16 vCPUs (Intel Xeon), summing to 79 s.", "Together these used 76 vCPU-minutes."]}}